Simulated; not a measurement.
{"formula": "La2MgTiO6", "space_group": "P2_1/c", "property": "relaxed structure and ground state", "method": {"name": "SCAN", "program": "VASP 6.6.1", "in_general": "The crystal is relaxed with density functional theory in VASP, a plane-wave PAW code, using SCAN, a meta-GGA functional, with spin. DFT starts from a learned potential's guess (PET-MAD or PET-OMat) where that lies near the starting structure, and from the starting structure too where the guess goes far. A few collinear magnetic orders are tried wherever a moment survives, and the relaxation keeps the starting symmetry unless such an order lowers it. All this is at 0 K, for perfectly ordered crystals, without zero-point energy, spin–orbit coupling, a Hubbard U or long-range dispersion forces. VASP gives the energies, forces and stresses, and our own optimiser moves the atoms and the cell, with the stress corrected for the finite cutoff."}, "values": {"volume_Å3_per_atom": 12.12, "density_g_per_cm3": 6.11, "formation_energy_eV_per_atom": -3.618, "band_gap_eV": 3.72, "least_direct_gap_eV": 3.72, "magnetic_order": "none"}, "structure": {"cell": {"a": 5.545, "b": 5.571, "c": 9.603, "beta": 125.19}, "sites": [["La", "4e", 0.2558, 0.0305, 0.7494], ["Mg", "2a", 0, 0, 0], ["Ti", "2d", 0.5, 0, 0.5], ["O", "4e", 0.1784, 0.017, 0.2568], ["O", "4e", 0.2636, 0.709, 0.0406], ["O", "4e", 0.3344, 0.2213, 0.0427]], "relaxed_in": "SCAN", "starting_structure": "a measured one from the Crystallography Open Database", "before_relaxation": {"space_group": "P2_1/c", "cell": {"a": 5.547, "b": 5.562, "c": 9.603, "beta": 125.24}, "sites": [["La", "4e", 0.2562, 0.0296, 0.7504], ["Mg", "2a", 0, 0, 0], ["Ti", "2d", 0.5, 0, 0.5], ["O", "4e", 0.1819, 0.0136, 0.2556], ["O", "4e", 0.2623, 0.7013, 0.0328], ["O", "4e", 0.3345, 0.2379, 0.0552]]}}, "measured": ["Measured at an unlisted temperature: a = 5.547 Å, b = 5.562 Å, c = 9.603 Å and β = 125.24° (Lee et al., Journal of Materials Science. Letters 19, 131, 2000; COD 1521493). The relaxed volume is 0.2% larger. In the measured cell, the relaxed fractional coordinates put every atom within 0.16 Å of its measured place."], "notes_on_the_results": {"notes": ["Relaxed La₂MgTiO₆: space group P2_1/c, 20 atoms in the primitive cell, 12.12 Å³ per atom, 6.11 g/cm³", "Neighbours: La has 9 O at 2.39 to 3.09 Å [1 more O at 3.18 Å]. Mg has 6 O at 2.06 Å [MgO₆ octahedron]. Ti has 6 O (2 at 1.95 and 4 at 1.96 Å) [TiO₆ octahedron]. O1 has 1 Ti at 1.96 Å, 1 Mg at 2.06 Å and 3 La (1 at 2.39, 1 at 2.57 and 1 at 3.09 Å). O2 has 1 Ti at 1.95 Å, 1 Mg at 2.06 Å and 3 La (1 at 2.43, 1 at 2.66 and 1 at 2.79 Å). O3 has 1 Ti at 1.96 Å, 1 Mg at 2.06 Å and 3 La (1 at 2.43, 1 at 2.65 and 1 at 2.80 Å). The shortest La–Mg distance is 3.27 Å, La–Ti 3.27 Å, La–La 3.88 Å and Mg–Ti 3.92 Å.", "Formation energy: −3.618 eV per atom, from double hcp La (space group P6_3/mmc), hcp Mg (space group P6_3/mmc), ω-Ti (space group P6/mmm, ferrimagnetic in SCAN, unlike the real metal; SCAN puts this form 27 meV per atom lower than hcp Ti) and O₂ molecules.", "Magnetism: no moments survive from a start with parallel spins.", "Band gap (SCAN): 3.72 eV, direct, at Γ."]}, "run_times": {"this_calculation": ["VASP, SCAN single point (20 atoms, 24 k-points, spin-polarised, light settings): 20 min on 4 vCPUs (Intel Xeon).", "VASP, SCAN single point (20 atoms, 90 k-points): 4.4 min on 16 vCPUs (AMD EPYC).", "The learned potential PET-OMat, finite-difference Hessian to precondition DFT's relaxation (20 atoms): 9 s on 4 vCPUs (AMD EPYC).", "VASP, SCAN relaxation (20 atoms, 24 k-points, 3 steps): 11 min on 16 vCPUs (AMD EPYC).", "VASP, SCAN single point with band energies (20 atoms, 36 k-points, bands at 96 k-points): 20 min on 16 vCPUs (Intel Xeon).", "Together these used 11 vCPU-hours."]}}